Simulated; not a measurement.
{"formula": "CrCoSi", "space_group": "Pnma", "property": "relaxed structure and formation energy", "method": {"name": "r²SCAN", "program": "dft", "known_error": "On alloys and other crystals with few anions or none in our tests, it missed measured formation enthalpies by 0.05 eV per atom and volumes by 1.5% on average. Its competing phases and elements may have used one too. Put on one zero, their energies agreed within 0.13 meV per atom in nine of ten, but about one magnetic run in fifty ended in another state."}, "notes": ["A learned potential took the relaxation's first steps, and DFT finished it. No distortion of lower symmetry was looked for, except any that an order of spins or orbitals brings, so the crystal may be unstable against one.", "The hull is built from a list of measured and predicted phases of these elements, in the same method. Most of those were relaxed by a learned potential and then loosely by DFT, which in a few left the potential's cell as it was.", "In our tests the cohesive energies of 22 transition metals missed by 0.4 eV per atom on average, and a compound carries its elements' errors in proportion.", "Our list of phases has no other structure of this formula, so none was compared.", "r²SCAN puts the magnetic metals Cr, Fe and Co too low in energy beside many of their compounds, so one that has been made can seem unstable, most of all where that element is among its competing phases. In our tests, the formation energies of CoSb, Co₂P, Zr₂Co, HfCo₂, FeGe, FeSi and Cr₃Si lay about 0.1 to 0.2 eV per atom above measured ones, but those of Pt's alloys with Cr or Fe (CrPt₃, FePt, FePt₃ and Fe₃Pt) lay about as far below.", "In an intermetallic compound, boride, carbide or silicide of a transition metal, the gap in r²SCAN can be too wide as well as too narrow.", "r²SCAN can choose the wrong magnetic order, or give one to a crystal that really has none."], "values": {"formation_energy_eV_per_atom": -0.382, "energy_above_hull_meV_per_atom": 0, "cohesive_energy_eV_per_atom": 4.68, "band_gap_eV": 0.36, "gap_is_direct": false, "least_direct_gap_eV": 0.43, "density_g_per_cm3": 6.43, "volume_Å3_per_atom": 11.96, "magnetic_order": "antiferromagnetic", "kind_of_order_is_decided_in_this_method": true, "net_moment_μB_per_formula_unit": 0.0, "dimensions_of_bonding": 3, "is_polar": false, "nearest_neighbours_Å": {"Co–Si": 2.24, "Cr–Si": 2.53}, "neighbours": {"Cr": "5 Si (1 at 2.53, 2 at 2.54 and 2 at 2.55 Å), 6 Co at 2.63 to 2.79 Å and 4 Cr (2 at 3.04 and 2 at 3.08 Å)", "Co": "4 Si (1 at 2.24, 1 at 2.25 and 2 at 2.26 Å), 6 Cr at 2.63 to 2.79 Å and 2 Co at 2.65 Å [distorted cuboctahedron]", "Si": "4 Co (1 at 2.24, 1 at 2.25 and 2 at 2.26 Å) and 5 Cr (1 at 2.53, 2 at 2.54 and 2 at 2.55 Å)"}, "shortest_distances_of_other_pairs_Å": {"Si–Si": 3.37}, "lowest_mixture_of_other_formulas": [{"formula": "CoSi", "space_group": "P2_13", "share_of_atoms": 0.667, "formation_energy_eV_per_atom": -0.479, "structure_is_from": "the Materials Project"}, {"formula": "Cr", "share_of_atoms": 0.333}], "energy_above_that_mixture_meV_per_atom": -62}, "structure": {"cell": {"a": 5.824, "b": 3.672, "c": 6.71}, "sites": [["Cr", "4c", 0.0205, 0.25, 0.1838], ["Co", "4c", 0.1485, 0.25, 0.5598], ["Si", "4c", 0.2715, 0.25, 0.877]], "relaxed_in": "r²SCAN", "before_relaxation": {"source": "a calculated one from the Materials Project", "space_group": "Pnma", "cell": {"a": 5.756, "b": 3.601, "c": 6.717}, "sites": [["Cr", "4c", 0.0261, 0.25, 0.1784], ["Co", "4c", 0.1455, 0.25, 0.5577], ["Si", "4c", 0.2606, 0.25, 0.8752]]}}, "notes_on_the_results": {"notes": ["The formation energy is relative to antiferromagnetic bcc Cr, ferromagnetic fcc Co (lower in r²SCAN than its usual form) and diamond Si.", "The relaxed crystal is itself among the listed phases, one from the Materials Project, and the Materials Project or the COD lists a sample in its space group.", "The band gap is indirect, from a point near k = (0.5, 0.05, 0.02) to a point near k = (0.19, 0, 0). The least direct gap lies at a point near k = (0.38, 0, 0). Here k is in the reciprocal axes of the conventional cell."]}, "run_times": {"relaxation_and_ground_state": ["r²SCAN single point, 3 runs (12 atoms): from 12 s (320 k-points, light settings) to 34 s (280 k-points, spin-polarised) on 4 vCPUs (AMD EPYC), summing to 62 s.", "r²SCAN single point, 20 runs (spin-polarised): from 8 s to 25 s (both of those: 12 atoms, 320 k-points, light settings) on 16 vCPUs (AMD EPYC), summing to 5.1 min.", "r²SCAN relaxation, 3 runs (spin-polarised): from 16 s (12 atoms, 144 k-points, 6 steps) to 31 s (24 atoms, 144 k-points, 6 steps) on 16 vCPUs (AMD EPYC), summing to 66 s.", "r²SCAN single point, 33 runs (spin-polarised, light settings): from 19 s to 63 s (both of those: 12 atoms, 320 k-points) on 16 vCPUs (AMD EPYC), summing to 23 min.", "r²SCAN single point with band energies, 3 runs (12 atoms, 280 k-points, spin-polarised): from 15 s (bands at 24 k-points) to 36 s (bands at 172 k-points) on 16 vCPUs (AMD EPYC), summing to 66 s.", "Together these used 8.0 vCPU-hours."]}}